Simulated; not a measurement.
{"formula": "C11H17FN8O3", "space_group": "P-1", "property": "spin–orbit splittings at the band edges", "method": {"name": "r²SCAN with spin–orbit coupling", "program": "dft", "known_error": "In our tests on 11 semiconductors with no atom heavier than tellurium, r²SCAN's split-off energies were typically 5% under the measured ones (in Carrier and Wei, arXiv:cond-mat/0403409), while its gaps are usually too narrow, and its spin splittings have had only one test against measurement (Sakano et al., arXiv:1205.3005)."}, "notes": ["The bands, and so the gap, were made self-consistent with spin–orbit coupling, with no atom moved.", "The crystal has an inversion, which with time reversal keeps every level twofold, so no band's spins are split.", "Coordinates of k are in the reciprocal axes of the conventional cell.", "The remaining notes are on the crystal's structure and ground state.", "In a crystal of molecules, the gap in r²SCAN+rVV10 was typically 35 to 45% narrower than by G₀W₀ in our tests."], "structure": {"cell": {"a": 8.941, "b": 9.262, "c": 9.016, "alpha": 106.28, "beta": 95.2, "gamma": 102.24}, "sites": [["C", "2i", 0.0077, 0.2318, 0.1337], ["C", "2i", 0.1095, 0.1422, 0.1271], ["C", "2i", 0.1251, 0.1781, 0.5736], ["C", "2i", 0.1452, 0.3589, 0.9726], ["C", "2i", 0.2373, 0.1672, 0.0462], ["C", "2i", 0.2575, 0.595, 0.3476], ["C", "2i", 0.2542, 0.701, 0.264], ["C", "2i", 0.2657, 1.0002, 0.6355], ["C", "2i", 0.3567, 0.1466, 0.4564], ["C", "2i", 0.3693, 0.7252, 0.1721], ["C", "2i", 0.4758, 0.539, 0.2588], ["H", "2i", 0.0476, 0.5863, 0.9335], ["H", "2i", 0.0527, 0.1397, 0.6546], ["H", "2i", 0.0885, 0.7769, 0.8018], ["H", "2i", 0.0629, 0.6216, 0.4456], ["H", "2i", 0.1473, 0.4749, 0.4776], ["H", "2i", 0.1631, 0.7616, 0.2656], ["H", "2i", 0.1739, 0.9851, 0.7054], ["H", "2i", 0.2614, 0.8886, 0.5501], ["H", "2i", 0.3348, -0.005, 0.085], ["H", "2i", 0.3375, 0.2431, 0.4169], ["H", "2i", 0.318, 0.5071, 0.7986], ["H", "2i", 0.3466, 0.0441, 0.3562], ["H", "2i", 0.3778, 0.0412, 0.7123], ["H", "2i", 0.3998, 0.5853, 0.6599], ["H", "2i", 0.4394, 0.12, 0.9929], ["H", "2i", 0.4283, 0.3377, 0.8853], ["H", "2i", 0.4732, 0.1774, 0.5233], ["O", "2i", 0.0945, 0.2714, 0.5081], ["O", "2i", 0.1531, 0.4557, 0.8983], ["O", "2i", 0.3851, 0.8188, 0.0935], ["N", "2i", 0.0253, 0.3384, 0.0563], ["N", "2i", 0.1531, 0.5704, 0.4423], ["N", "2i", 0.244, 0.1119, 0.5557], ["N", "2i", 0.2503, 0.2741, 0.9708], ["N", "2i", 0.3443, 0.0874, 0.0427], ["N", "2i", 0.367, 0.5136, 0.3448], ["N", "2i", 0.411, 0.5354, 0.745], ["N", "2i", 0.4783, 0.6377, 0.1715], ["F", "2i", 0.0939, 0.0305, 0.198]], "relaxed_in": "r²SCAN+rVV10", "starting_structure": "a measured one from the Crystallography Open Database"}, "values": {"r²SCAN_gap_without_the_coupling_eV": 3.1, "r²SCAN_gap_with_the_coupling_eV": 3.1, "valence_top_at": "zone-boundary point k = (0.5, 0, 0)", "conduction_bottom_at": "zone-boundary point k = (0, 0, 0.5)", "valence_spin_splitting_meV": 0, "valence_spin_splitting_coefficient_α_eV_Å": 0, "conduction_spin_splitting_meV": 0, "conduction_spin_splitting_coefficient_α_eV_Å": 0}, "ground_state": {"method": "r²SCAN+rVV10", "program": "dft", "energy_above_hull_meV_per_atom": 149, "magnetic_order": "none"}, "notes_on_the_results": {"notes": ["Without the coupling, neither edge is a threefold level that lies clear of the other bands, so no split-off energy is given.", "The remaining notes are on the crystal's structure and ground state.", "Its volume ends 8% smaller than in the measured structure from which it began. The calculation leaves out thermal and zero-point expansion."]}, "run_times": {"this_property": ["r²SCAN single point, 2 runs (80 atoms): 20 s (60 k-points) and 22 s (18 k-points) on 16 vCPUs.", "r²SCAN single point with band energies, 3 runs (80 atoms, 18 k-points): from 18 s (bands at 15 k-points) to 37 s (bands at 45 k-points) on 16 vCPUs, summing to 75 s.", "r²SCAN+SOC single point with band energies (80 atoms, 18 k-points, with a search for the band edges over many further k-points): 25 s on 16 vCPUs (AMD EPYC).", "Together these used 38 vCPU-minutes."]}}